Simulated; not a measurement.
{"formula": "KTiVF6", "space_group": "C2/c", "property": "relaxed structure and formation energy", "method": {"name": "r²SCAN+U (U = 1.4 eV on Ti and 1 eV on V)", "program": "dft", "known_error": "On oxides and halides with a U in our tests, it missed measured formation enthalpies by 0.03 eV per atom and volumes by 1% on average. Its competing phases and elements may have used any of our builds. Put on one zero, their energies agreed within 0.13 meV per atom in nine of ten, but about one magnetic run in fifty ended in another state."}, "notes": ["A learned potential took the relaxation's first steps, and DFT finished it. No distortion of lower symmetry was looked for, except any that an order of spins or orbitals brings, so the crystal may be unstable against one.", "The hull is built from a list of measured and predicted phases of these elements, in the same method. Most of those were relaxed by a learned potential and then loosely by DFT, which in a few left the potential's cell as it was.", "The energies of the metals with a U, and of O₂, F₂ and Cl₂, each have a shift that is fitted to measured formation enthalpies.", "In our tests on fluorides of Cr and Co, the method favoured the metal's higher valence by about 0.2 eV per metal atom, which bears on the energy above the hull.", "A label such as F1 counts that element's sites, in the structure's order.", "The crystal's structure is within 0.1 Å of space group P-31c.", "The formation energy is relative to bcc K, Ti's fitted energy, V's fitted energy and F₂'s fitted energy.", "Our list of phases has no other structure of this formula, so none was compared.", "Its gap is called direct or indirect in the zone of the magnetic cell, which is twice as large as the crystal's primitive cell and folds its bands.", "In our tests on five chlorides and bromides, the gap in r²SCAN with a U was up to 1.5 eV too narrow. We have tested no fluoride, whose gap may be several eV too narrow.", "r²SCAN+U can choose the wrong magnetic order, or give one to a crystal that really has none.", "With a U, an order of the d orbitals can distort a crystal far more than it really does."], "caution": "Some of these results are doubtful; see the notes after them.", "structure": {"cell": {"a": 5.47, "b": 9.54, "c": 11.116, "beta": 90}, "sites": [["K", "4a", 0, 0, 0], ["Ti", "4e", 0, 0.334, 0.25], ["V", "4e", 0, 0.6678, 0.25], ["F", "8f", 0.1296, 0.4932, 0.1552], ["F", "8f", 0.171, 0.1884, 0.1553], ["F", "8f", 0.192, 0.1824, 0.6526]], "relaxed_in": "r²SCAN+U (U = 1.4 eV on Ti and 1 eV on V)", "before_relaxation": {"source": "a calculated one from the Alexandria database", "space_group": "P-31c", "cell": {"a": 5.514, "c": 11.433}, "sites": [["K", "2b", 0, 0, 0], ["Ti", "2c", "1/3", "2/3", 0.25], ["V", "2d", "2/3", "1/3", 0.25], ["F", "12i", 0.0173, 0.3778, 0.1536]]}}, "values": {"formation_energy_eV_per_atom": -3.321, "energy_above_hull_meV_per_atom": 44, "band_gap_eV": 1.58, "gap_is_direct": false, "least_direct_gap_eV": 1.6, "density_g_per_cm3": 2.88, "volume_Å3_per_atom": 16.11, "magnetic_order": "antiferromagnetic", "kind_of_order_is_decided_in_this_method": true, "net_moment_μB_per_formula_unit": 0.0, "dimensions_of_bonding": 3, "is_polar": false, "nearest_neighbours_Å": {"Ti–F": 1.98, "V–F": 2.08, "K–F": 2.65}, "neighbours": {"K": "6 F (2 at 2.65 and 4 at 2.66 Å) [KF₆ octahedron, angles 82 to 98°]", "Ti": "6 F (4 at 1.98 and 2 at 2.01 Å) [TiF₆ octahedron, angles 80 to 95°]", "V": "6 F (2 at 2.08 and 4 at 2.09 Å) [VF₆ octahedron, angles 75 to 97°]", "F1": "1 Ti at 1.98 Å, 1 V at 2.09 Å (Ti–F–V 103°) and 1 K at 2.66 Å", "F2": "1 Ti at 1.98 Å, 1 V at 2.09 Å (Ti–F–V 102°) and 1 K at 2.66 Å", "F3": "1 Ti at 2.01 Å, 1 V at 2.08 Å (Ti–F–V 101°) and 1 K at 2.65 Å"}, "shortest_distances_of_other_pairs_Å": {"Ti–V": 3.16}, "lowest_mixture_of_other_formulas": [{"formula": "KTiF4", "space_group": "Pnma", "share_of_atoms": 0.667, "formation_energy_eV_per_atom": -3.549, "structure_is_from": "the Materials Project"}, {"formula": "VF2", "space_group": "P4_2/mnm", "share_of_atoms": 0.333, "formation_energy_eV_per_atom": -2.998, "structure_is_from": "the Materials Project"}], "energy_above_that_mixture_meV_per_atom": 44}, "notes_on_the_results": {"notes": ["The crystal's relaxation began in space group P-31c with 18 atoms in the primitive cell, and didn't keep that symmetry.", "Through its 6 F, Ti shares edges with 3 V. Through its 6 F, V shares edges with 3 Ti. That count leaves out K.", "Occupations of the d shells' natural orbitals, out of 1 for each spin, with U = 1.4 eV on Ti and 1 eV on V: Ti, majority 0.99, 0.19, 0.17, 0.10 × 2 and minority 0.17 × 2, 0.09 × 2, 0.07; V, majority 1.00 × 2, 0.99, 0.11 × 2 and minority 0.10, 0.09, 0.04, 0.03 × 2.", "The electrons with a U may settle in several states, and this is the lowest that a search found in this cell. The orbitals with a U have less symmetry than the starting structure, and the atoms were free to follow."]}, "run_times": {"relaxation_and_ground_state": ["The learned potential PET-OMat, first guess at the structure, which DFT may not use (18 atoms): 11 s on 4 vCPUs (Intel Xeon).", "r²SCAN+U single point, 15 runs: from 15 s (18 atoms, 32 k-points, spin-polarised) to 43 s (18 atoms, 30 k-points, spin-polarised) on 4 vCPUs (Intel Xeon), summing to 6.4 min.", "r²SCAN+U single point, 17 runs (36 atoms, spin-polarised): from 8 s (15 k-points, light settings) to 41 s (64 k-points) on 16 vCPUs, summing to 6.1 min.", "r²SCAN+U search for the lowest filling of the orbitals, 3 runs (spin-polarised, light settings): from 30 s (36 atoms, 4 k-points) to 4.1 min (18 atoms, 12 k-points) on 4 vCPUs (Intel Xeon), summing to 8.4 min.", "r²SCAN+U relaxation, 6 runs (18 atoms, spin-polarised): from 13 s (32 k-points, 5 steps) to 71 s (128 k-points, 7 steps) on 16 vCPUs (Intel Xeon), summing to 3.1 min.", "r²SCAN+U single point with band energies, 2 runs (36 atoms, 64 k-points, spin-polarised): 45 s (bands at 24 k-points) and 83 s (bands at 54 k-points) on 16 vCPUs (Intel Xeon).", "Together these used 4.0 vCPU-hours."]}}